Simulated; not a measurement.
{"subject": "A step of wet etching: the Si–N bond of Si(NHSiH₃)₃–NH₂, attacked in water by F⁻ with NH₄⁺, with 3 further water molecules", "context": "The cluster is a free molecule that stands for one site of silicon nitride, with no lattice to hold it. The etchant is met in ammonium fluoride. Clusters and etchants are crossed systematically, so this needn't be a workable etch, and one step's rate isn't a film's etch rate.", "cluster_smiles": "[SiH3]N[Si:1](N[SiH3])(N[SiH3])[NH2:2]", "etchant_smiles": "[F-:3].[NH4+]", "numbered_atoms": "1 is the centre, 2 leaves it, and 3 or an atom like it attacks. Protons on N, O, S and halogens are free to move, so the names are of the starting forms.", "total_charge": 0, "method": {"search": "A learned potential (OrbMol-v2), with a correction for the solvent that we fitted to DFT, searched at random for the complexes, intermediates and saddles, with protons passing directly or by way of the other molecules. It kept only paths on which the named etchant breaks the named bond, though a water may bind the centre too, and which leave the cluster's other bonds whole. So an attack by another of the molecules, on another bond or on a capping group may be faster. Most of that search ran on a quicker network that we taught to copy the potential, which then refined the lowest. All structures are closed shells, so no path by way of radicals, or of the solid's own electrons and holes, was searched.", "structures_and_vibrations": "B3LYP-D4 in PySCF, in a C-PCM continuum of water with SMD's radii (but at least 2 Å for metals), then converged the lowest candidates, followed each saddle downhill to both its ends by relaxations in short steps, and gave the vibrations, by differences of its forces. Its basis is def2-SVP on H to F, and def2-TZVP on heavier atoms without the main groups' f functions, with diffuse functions on N, chalcogens and halogens. Every structure, vibration and energy here is from DFT or beyond. ", "energies": "Final energies are single points by PySCF, in the def2-TZVPD basis with density fitting, in SMD's continuum of water at 25 °C, with SMD18's radii for Br and I and at least 2 Å for each metal. Elements past Kr have def2's scalar-relativistic core potentials, and there is no other relativity, no spin–orbit coupling and no counterpoise correction. The second continuum is C-PCM, with 1.2 times the van der Waals radii (1.32 Å for H, and at least 2.4 Å for metals) and no surface tensions. The values in a vacuum are on the same structures. There most ions with two or more negative charges don't bind their last electrons, which only the basis holds in. CCSD(T) is a composite estimate of its basis limit in a vacuum, with ωB97M-V's solvation energy added: Hartree–Fock in quadruple zeta, MP2's correlation extrapolated from triple and quadruple zeta (both by PySCF), and Psi4's DLPNO-CCSD(T) less its local MP2 in triple zeta, with its normal cut-offs, but for a tight one on pairs and looser ones on triples. The bases are jun-cc-pV(n+d)Z for H, B to F and Al to Cl, cc-pwCVnZ for the d block, and aug-cc-pwCVnZ less its highest diffuse shell for the heavier p block, with core potentials from Cu on. The d block's outer cores and the heavier p block's d shells are correlated, and other cores are frozen. On 14 small reactions of ours, the local approximation was 0.014 eV (0.6% of their mean size) from canonical CCSD(T) on average, and at most 0.04 eV (3%), and bound every complex a little too weakly.", "charges_and_bond_orders": "Charges, Wiberg's bond orders (both in intrinsic atomic orbitals) and frontier levels are ωB97M-V's in SMD. Atoms are numbered by their lines in that point's own structure, and angles are in degrees.", "free_energies": "A free energy adds to each method's energy the zero-point and thermal terms of a rigid rotor and harmonic oscillator, with Grimme's free-rotor entropy for soft modes, at 1 mol/L. Each state is the lowest arrangement that was found for it, with no symmetry number or entropy of conformers, so values are for one bond. Changes of conformer and of hydrogen bonds, the moves of protons away from an intermediate's centre or within the reactants' and products' complexes, and a metal's uptake of water are all taken to be fast.", "barriers_and_rates": "The barrier is the largest rise in free energy along the path, from the separate reactants, their complex, or any intermediate that is reached before that rise's top. B3LYP-D4, with estimated thermal terms, judges which minima off the path are so reached. But where such a minimum seemed deep enough to raise the barrier, and its way in lay within about 30 kJ/mol of that top, ωB97M-V at 25 °C settles it for all methods. Every method's barrier is along the path that is lowest by ωB97M-V, which needn't be its own lowest. Rates are Eyring's, with no tunnelling or recrossing. The continuum is that of pure water at 25 °C at every temperature, which is a rough stand-in for a hot or concentrated bath, and its own entropy is counted in the energy. Bringing molecules together costs a gas's entropy here, so a barrier from the separate reactants probably grows too fast with temperature, by roughly 15 kJ/mol in 100 K, and these rates give no reliable activation energy."}, "known_errors": "These calculations missed their check against measurements, in every method. On 31 measured rates of molecules in water, ωB97M-V's barriers are 13 kJ/mol (17%) off on average, which is over a hundredfold in rate. It orders 49 of 53 clearly different pairs of molecules' rates rightly, but its differences are about as far off as the measured ones are large. Against 19 etch rates of Si, Ge and their compounds, each taken as one site's barrier, it's 27 kJ/mol (30%) off, and orders only 16 of 21 clear pairs rightly, so it doesn't predict selectivities. Its 22 activation energies are 30 kJ/mol (51%) too low on average. No molecule tested an oxidation, fluoride's attack on Si, or any bond of Si or Ge but Si–O, and nothing tested HfO₂, ZrO₂, a low-k film or any III–V compound but AlN. For Si–N bonds, ωB97M-V's barriers are 38 kJ/mol (40%) too low on average against six etch rates of silicon nitride, and they wrongly make it faster than silica in dilute HF. In our own tests, three new searches in place of the one, with an earlier and less thorough way of following them up, moved 102 barriers by 4 kJ/mol (6%) on average, 13 of them by over 10, and by at most 26. Converging and vibrating the structures again in a triple-zeta basis on every atom moved 21 smaller cases' barriers by 1.2 kJ/mol (1.4%) on average, and by at most 4. The forces leave out the grid's response. Adding it, on a finer grid, moved 34 structures' free energies by 0.3 kJ/mol on average (0.4% of a typical barrier), and by at most 3.", "separate_reactants": {"about": "The zero of every level is the cluster alone at 1 mol/L, and the etchant together with its waters at 1 mol/L, each in the continuum. That leaves out the coming together of F⁻ and NH₄⁺ from a dilute bath, whose free energy is −6 kJ/mol by ωB97M-V at 1 mol/L, from three waters round each. The etchant's waters are arranged as in a further search, for forms with fewer hydrogen bonds, whose softer vibrations lower the free energy. ", "cluster": {"centre": "Si2", "centre's_charge": 1.76, "centre's_neighbours": [{"atoms": "Si2–N1", "group": "NH₂, which leaves", "length_ang": 1.716, "bond_order": 0.82, "charge": -1.05, "hydrogen_bonds_accepted": 0}, {"atoms": "Si2–N3", "group": "NH(Si)", "length_ang": 1.729, "bond_order": 0.73, "charge": -1.2, "hydrogen_bonds_accepted": 0, "angle_from_the_leaving_atom": 116}, {"atoms": "Si2–N5", "group": "NH(Si)", "length_ang": 1.72, "bond_order": 0.76, "charge": -1.19, "hydrogen_bonds_accepted": 0, "angle_from_the_leaving_atom": 109}, {"atoms": "Si2–N7", "group": "NH(Si)", "length_ang": 1.724, "bond_order": 0.75, "charge": -1.2, "hydrogen_bonds_accepted": 0, "angle_from_the_leaving_atom": 110}], "highest_filled_eV": -9.426, "lowest_empty_eV": 0.859}, "etchant_with_its_waters": {"molecules": "F⁻ + NH₄⁺ + 3 H₂O", "highest_filled_eV": -11.274, "imaginary_modes_counted_as_real_per_cm": ["50i", "33i", "23i", "15i"]}}, "mechanism": "associative: the centre takes a new group, and the bond breaks afterwards", "lowest_path_found": [{"point": "the reactants' complex", "molecules": "Si₄H₁₄N₄ + F⁻ + NH₄⁺ + 3 H₂O", "free_energy_at_25_C_kJ_per_mol": {"ωB97M-V": 42.1, "PBE0-D3(BJ)": 31.9, "r²SCAN-D4": 33.5, "LC-ωPBE-D3(BJ)": 43.8, "ωB97M-V in C-PCM": 36.2}, "energy_without_thermal_terms_by_ωB97M-V_kJ_per_mol": -40.6, "centre": "Si3", "centre's_charge": 1.74, "centre's_neighbours": [{"atoms": "Si3–N8", "group": "NH₂, which leaves", "length_ang": 1.728, "bond_order": 0.78, "charge": -1.01, "hydrogen_bonds_accepted": 1}, {"atoms": "Si3–N2", "group": "NH(Si)", "length_ang": 1.725, "bond_order": 0.75, "charge": -1.19, "hydrogen_bonds_accepted": 0, "angle_from_the_leaving_atom": 112}, {"atoms": "Si3–N4", "group": "NH(Si)", "length_ang": 1.709, "bond_order": 0.8, "charge": -1.2, "hydrogen_bonds_accepted": 0, "angle_from_the_leaving_atom": 108}, {"atoms": "Si3–N6", "group": "NH(Si)", "length_ang": 1.736, "bond_order": 0.74, "charge": -1.18, "hydrogen_bonds_accepted": 1, "angle_from_the_leaving_atom": 108}]}, {"point": "saddle 1", "what": "Between the two ends of its descents, Si3–F9 forms.", "unstable_mode_per_cm": "125i", "that_mode_mostly_changes": ["Si3–F9"], "free_energy_at_25_C_kJ_per_mol": {"ωB97M-V": 57.0, "PBE0-D3(BJ)": 58.6, "r²SCAN-D4": 55.9, "LC-ωPBE-D3(BJ)": 61.3, "ωB97M-V in C-PCM": 59.0}, "energy_without_thermal_terms_by_ωB97M-V_kJ_per_mol": -20.7, "centre": "Si3", "centre's_charge": 1.74, "centre's_neighbours": [{"atoms": "Si3–N8", "group": "NH₃, which leaves", "length_ang": 1.831, "bond_order": 0.56, "charge": -0.8, "hydrogen_bonds_accepted": 0}, {"atoms": "Si3–N2", "group": "NH(Si)", "length_ang": 1.758, "bond_order": 0.7, "charge": -1.18, "hydrogen_bonds_accepted": 0, "angle_from_the_leaving_atom": 99}, {"atoms": "Si3–N4", "group": "NH(Si)", "length_ang": 1.712, "bond_order": 0.81, "charge": -1.17, "hydrogen_bonds_accepted": 0, "angle_from_the_leaving_atom": 112}, {"atoms": "Si3–N6", "group": "NH(Si)", "length_ang": 1.713, "bond_order": 0.81, "charge": -1.17, "hydrogen_bonds_accepted": 0, "angle_from_the_leaving_atom": 115}, {"atoms": "Si3–F9", "group": "F", "length_ang": 2.261, "bond_order": 0.19, "charge": -0.67, "hydrogen_bonds_accepted": 2, "angle_from_the_leaving_atom": 77}], "other_imaginary_modes_counted_as_real_per_cm": ["15i"]}, {"point": "intermediate 1", "what": "an adduct", "molecules": "Si₄H₁₅N₄F + NH₃ + 3 H₂O", "free_energy_at_25_C_kJ_per_mol": {"ωB97M-V": -1.6, "PBE0-D3(BJ)": 2.4, "r²SCAN-D4": -5.0, "LC-ωPBE-D3(BJ)": 7.1, "ωB97M-V in C-PCM": -7.0}, "energy_without_thermal_terms_by_ωB97M-V_kJ_per_mol": -88.9, "centre": "Si3", "centre's_charge": 1.74, "centre's_neighbours": [{"atoms": "Si3–N8", "group": "NH₃, which leaves", "length_ang": 1.975, "bond_order": 0.45, "charge": -0.77, "hydrogen_bonds_accepted": 0}, {"atoms": "Si3–N2", "group": "NH(Si)", "length_ang": 1.744, "bond_order": 0.74, "charge": -1.18, "hydrogen_bonds_accepted": 0, "angle_from_the_leaving_atom": 90}, {"atoms": "Si3–N4", "group": "NH(Si)", "length_ang": 1.748, "bond_order": 0.73, "charge": -1.18, "hydrogen_bonds_accepted": 0, "angle_from_the_leaving_atom": 91}, {"atoms": "Si3–N6", "group": "NH(Si)", "length_ang": 1.74, "bond_order": 0.74, "charge": -1.17, "hydrogen_bonds_accepted": 0, "angle_from_the_leaving_atom": 90}, {"atoms": "Si3–F9", "group": "F", "length_ang": 1.755, "bond_order": 0.42, "charge": -0.61, "hydrogen_bonds_accepted": 0, "angle_from_the_leaving_atom": 180}]}, {"point": "saddle 2", "what": "Between the two ends of its descents, Si3–N8 breaks.", "unstable_mode_per_cm": "77i", "that_mode_mostly_changes": ["Si3–N8"], "free_energy_at_25_C_kJ_per_mol": {"ωB97M-V": 17.1, "PBE0-D3(BJ)": 24.2, "r²SCAN-D4": 17.8, "LC-ωPBE-D3(BJ)": 31.8, "ωB97M-V in C-PCM": 10.3}, "energy_without_thermal_terms_by_ωB97M-V_kJ_per_mol": -50.2, "centre": "Si3", "centre's_charge": 1.81, "centre's_neighbours": [{"atoms": "Si3–N8", "group": "NH₃, which leaves", "length_ang": 2.759, "bond_order": 0.11, "charge": -0.84, "hydrogen_bonds_accepted": 0}, {"atoms": "Si3–N2", "group": "NH(Si)", "length_ang": 1.709, "bond_order": 0.79, "charge": -1.19, "hydrogen_bonds_accepted": 0, "angle_from_the_leaving_atom": 83}, {"atoms": "Si3–N4", "group": "NH(Si)", "length_ang": 1.706, "bond_order": 0.79, "charge": -1.18, "hydrogen_bonds_accepted": 0, "angle_from_the_leaving_atom": 80}, {"atoms": "Si3–N6", "group": "NH(Si)", "length_ang": 1.721, "bond_order": 0.77, "charge": -1.17, "hydrogen_bonds_accepted": 1, "angle_from_the_leaving_atom": 78}, {"atoms": "Si3–F9", "group": "F", "length_ang": 1.666, "bond_order": 0.54, "charge": -0.6, "hydrogen_bonds_accepted": 0, "angle_from_the_leaving_atom": 171}]}, {"point": "the products' complex", "molecules": "Si₄H₁₃N₃OF⁻ + NH₃ + NH₄⁺ + 2 H₂O", "free_energy_at_25_C_kJ_per_mol": {"ωB97M-V": -8.9, "PBE0-D3(BJ)": -5.3, "r²SCAN-D4": -15.4, "LC-ωPBE-D3(BJ)": 0.1, "ωB97M-V in C-PCM": -16.9}, "energy_without_thermal_terms_by_ωB97M-V_kJ_per_mol": -93.9, "centre": "Si3", "centre's_charge": 1.76, "centre's_neighbours": [{"atoms": "Si3–N8", "group": "NH₃, which leaves", "length_ang": 6.012, "bond_order": 0, "charge": -0.84, "hydrogen_bonds_accepted": 1}, {"atoms": "Si3–N2", "group": "NH(Si)", "length_ang": 1.75, "bond_order": 0.73, "charge": -1.18, "hydrogen_bonds_accepted": 0}, {"atoms": "Si3–N4", "group": "NH(Si)", "length_ang": 1.75, "bond_order": 0.72, "charge": -1.18, "hydrogen_bonds_accepted": 0}, {"atoms": "Si3–N6", "group": "NH(Si)", "length_ang": 1.767, "bond_order": 0.68, "charge": -1.17, "hydrogen_bonds_accepted": 1}, {"atoms": "Si3–F9", "group": "F", "length_ang": 1.806, "bond_order": 0.38, "charge": -0.63, "hydrogen_bonds_accepted": 0}, {"atoms": "Si3–O12", "group": "OH", "length_ang": 1.777, "bond_order": 0.55, "charge": -0.9, "hydrogen_bonds_accepted": 1}], "imaginary_modes_counted_as_real_per_cm": ["27i"]}], "barrier": {"at_25_C_kJ_per_mol": {"ωB97M-V": 57.0, "PBE0-D3(BJ)": 58.6, "r²SCAN-D4": 55.9, "LC-ωPBE-D3(BJ)": 61.3, "ωB97M-V in C-PCM": 59.0}, "range_over_the_methods_kJ_per_mol": 5.4, "that_range_as_percent_of_ωB97M-V's_barrier": 9, "by_ωB97M-V_it_runs": "from the separate reactants to saddle 1", "its_parts_by_ωB97M-V_kJ_per_mol": {"energy_in_a_vacuum": -124.6, "the_continuum": 103.9, "zero_point_energy": 14.2, "thermal_enthalpy": -4.5, "minus_T_times_entropy": 68.0}, "the_same_rise_by_the_structures'_B3LYP-D4_kJ_per_mol": 71.0}, "rates": [{"celsius": 25, "barrier_by_ωB97M-V_kJ_per_mol": 57.0, "log10_of_the_rate_per_second_with_1_mol_per_L_of_etchant_with_its_parts_together": {"ωB97M-V": 2.8, "PBE0-D3(BJ)": 2.5, "r²SCAN-D4": 3.0, "LC-ωPBE-D3(BJ)": 2.1, "ωB97M-V in C-PCM": 2.5}}, {"celsius": 80, "barrier_by_ωB97M-V_kJ_per_mol": 69.1, "log10_of_the_rate_per_second_with_1_mol_per_L_of_etchant_with_its_parts_together": {"ωB97M-V": 2.7, "PBE0-D3(BJ)": 2.4, "r²SCAN-D4": 2.8, "LC-ωPBE-D3(BJ)": 2.0, "ωB97M-V in C-PCM": 2.4}}], "another_path": {"mechanism": "associative: the centre takes a new group, and the bond breaks afterwards", "points": ["the reactants' complex", {"point": "saddle 3", "what": "Between the two ends of its descents, Si3–F9 forms.", "unstable_mode_per_cm": "117i", "that_mode_mostly_changes": ["Si3–F9"], "free_energy_at_25_C_kJ_per_mol": {"ωB97M-V": 65.7, "PBE0-D3(BJ)": 63.7, "r²SCAN-D4": 60.3, "LC-ωPBE-D3(BJ)": 69.0, "ωB97M-V in C-PCM": 69.0}, "energy_without_thermal_terms_by_ωB97M-V_kJ_per_mol": -22.3, "centre": "Si3", "centre's_charge": 1.72, "centre's_neighbours": [{"atoms": "Si3–N8", "group": "NH₂, which leaves", "length_ang": 1.752, "bond_order": 0.74, "charge": -0.99, "hydrogen_bonds_accepted": 1}, {"atoms": "Si3–N2", "group": "NH(Si)", "length_ang": 1.727, "bond_order": 0.77, "charge": -1.17, "hydrogen_bonds_accepted": 0, "angle_from_the_leaving_atom": 119}, {"atoms": "Si3–N4", "group": "NH(Si)", "length_ang": 1.749, "bond_order": 0.73, "charge": -1.16, "hydrogen_bonds_accepted": 1, "angle_from_the_leaving_atom": 116}, {"atoms": "Si3–N6", "group": "NH(Si)", "length_ang": 1.772, "bond_order": 0.67, "charge": -1.18, "hydrogen_bonds_accepted": 0, "angle_from_the_leaving_atom": 100}, {"atoms": "Si3–F9", "group": "F", "length_ang": 2.256, "bond_order": 0.19, "charge": -0.67, "hydrogen_bonds_accepted": 2, "angle_from_the_leaving_atom": 80}]}, {"point": "intermediate 2", "what": "an adduct", "molecules": "Si₄H₁₄N₄F⁻ + NH₄⁺ + 3 H₂O", "free_energy_at_25_C_kJ_per_mol": {"ωB97M-V": 50.3, "PBE0-D3(BJ)": 49.0, "r²SCAN-D4": 40.6, "LC-ωPBE-D3(BJ)": 57.5, "ωB97M-V in C-PCM": 44.3}, "energy_without_thermal_terms_by_ωB97M-V_kJ_per_mol": -42.0, "centre": "Si3", "centre's_charge": 1.72, "centre's_neighbours": [{"atoms": "Si3–N8", "group": "NH₂, which leaves", "length_ang": 1.846, "bond_order": 0.61, "charge": -0.97, "hydrogen_bonds_accepted": 1}, {"atoms": "Si3–N2", "group": "NH(Si)", "length_ang": 1.755, "bond_order": 0.73, "charge": -1.17, "hydrogen_bonds_accepted": 0, "angle_from_the_leaving_atom": 97}, {"atoms": "Si3–N4", "group": "NH(Si)", "length_ang": 1.774, "bond_order": 0.68, "charge": -1.16, "hydrogen_bonds_accepted": 1, "angle_from_the_leaving_atom": 93}, {"atoms": "Si3–N6", "group": "NH(Si)", "length_ang": 1.751, "bond_order": 0.72, "charge": -1.17, "hydrogen_bonds_accepted": 0, "angle_from_the_leaving_atom": 93}, {"atoms": "Si3–F9", "group": "F", "length_ang": 1.835, "bond_order": 0.36, "charge": -0.63, "hydrogen_bonds_accepted": 0, "angle_from_the_leaving_atom": 178}]}, {"point": "saddle 4", "what": "Between the two ends of its descents, H33 moves from O13 to N8.", "unstable_mode_per_cm": "788i", "that_mode_mostly_changes": ["N8–H33", "O13–H33"], "free_energy_at_25_C_kJ_per_mol": {"ωB97M-V": 49.0, "PBE0-D3(BJ)": 43.9, "r²SCAN-D4": 32.9, "LC-ωPBE-D3(BJ)": 53.4, "ωB97M-V in C-PCM": 42.9}, "energy_without_thermal_terms_by_ωB97M-V_kJ_per_mol": -36.8, "note": "By ωB97M-V, with the thermal terms, it lies under a neighbouring minimum, and so is no barrier from that side.", "centre": "Si3", "centre's_charge": 1.73, "centre's_neighbours": [{"atoms": "Si3–N8", "group": "NH₂, which leaves", "length_ang": 1.874, "bond_order": 0.57, "charge": -0.91, "hydrogen_bonds_accepted": 1}, {"atoms": "Si3–N2", "group": "NH(Si)", "length_ang": 1.751, "bond_order": 0.74, "charge": -1.17, "hydrogen_bonds_accepted": 0, "angle_from_the_leaving_atom": 95}, {"atoms": "Si3–N4", "group": "NH(Si)", "length_ang": 1.771, "bond_order": 0.69, "charge": -1.17, "hydrogen_bonds_accepted": 1, "angle_from_the_leaving_atom": 92}, {"atoms": "Si3–N6", "group": "NH(Si)", "length_ang": 1.748, "bond_order": 0.73, "charge": -1.17, "hydrogen_bonds_accepted": 0, "angle_from_the_leaving_atom": 93}, {"atoms": "Si3–F9", "group": "F", "length_ang": 1.808, "bond_order": 0.38, "charge": -0.62, "hydrogen_bonds_accepted": 0, "angle_from_the_leaving_atom": 178}], "other_changing_bonds": [{"atoms": "N8–H33", "length_ang": 1.364, "bond_order": 0.38}, {"atoms": "O13–H33", "length_ang": 1.165, "bond_order": 0.48}]}, "intermediate 1", "saddle 2", "the products' complex"], "barrier_at_25_C_kJ_per_mol": {"ωB97M-V": 65.7, "PBE0-D3(BJ)": 63.7, "r²SCAN-D4": 60.3, "LC-ωPBE-D3(BJ)": 69.0, "ωB97M-V in C-PCM": 69.0}}, "net_reaction": {"about": "That bond's reaction with the neutral reagent, between separate molecules in the continuum with no explicit water, each at 1 mol/L but for water, which is pure. Against eight measured equilibria, ωB97M-V's net reactions are 28 kJ/mol (109%) too favourable for the four in which HF replaces a borate's OH, and 6 (47%) off on average for the rest. Against the NBS tables (Wagman et al., J. Phys. Chem. Ref. Data 11, Suppl. 2, 1982), ωB97M-V in SMD hydrates a lone HF 14 kJ/mol (43%) too weakly, and a water 4 kJ/mol (16%) too strongly, which by itself makes the side with HF too high.", "smiles": "F + N[Si](N[SiH3])(N[SiH3])N[SiH3] >> F[Si](N[SiH3])(N[SiH3])N[SiH3] + N", "free_energy_at_25_C_kJ_per_mol": {"ωB97M-V": -90.6, "PBE0-D3(BJ)": -86.0, "r²SCAN-D4": -94.6, "LC-ωPBE-D3(BJ)": -86.3, "CCSD(T)": -90.5, "ωB97M-V in C-PCM": -92.6}, "energy_without_thermal_terms_by_ωB97M-V_kJ_per_mol": -89.8}, "starts_in_the_search": 9775, "series": ["Si–NH₂, with NH₂ or NHSiH₃ on the centre, in which what changes is the number of NHSiH₃ groups on the centre", "Si(NHSiH₃)₃–NH₂ with each etchant"], "structures_ang": {"the separate cluster": ["N -1.683 1.967 0.838", "Si -0.598 0.756 0.290", "N 0.693 1.296 -0.725", "Si 1.184 0.576 -2.216", "N 0.126 0.011 1.661", "Si 1.791 -0.418 1.836", "N -1.451 -0.433 -0.621", "Si -1.485 -2.130 -0.303", "H -1.323 2.717 1.427", "H -2.371 2.342 0.186", "H 1.184 2.150 -0.459", "H 2.419 1.266 -2.667", "H 1.474 -0.873 -2.068", "H 0.166 0.707 -3.294", "H -0.473 -0.176 2.466", "H 2.691 0.764 1.925", "H 2.274 -1.250 0.705", "H 1.926 -1.196 3.094", "H -2.026 -0.116 -1.403", "H -2.265 -2.776 -1.390", "H -2.129 -2.464 0.996", "H -0.123 -2.722 -0.276"], "the reactants' complex": ["Si 3.569 -1.196 -1.573", "N 2.071 -1.335 -0.723", "Si 0.948 -0.079 -0.358", "N 0.926 0.163 1.334", "Si 1.856 -0.689 2.505", "N -0.578 -0.590 -1.009", "Si -0.719 -1.635 -2.391", "N 1.376 1.415 -1.113", "F -0.792 2.214 2.340", "N -2.808 0.662 1.798", "O -0.709 3.160 -0.087", "O -2.785 1.619 -0.908", "O -1.752 -1.985 1.254", "H 4.461 -0.178 -0.958", "H 4.241 -2.518 -1.530", "H 3.380 -0.803 -2.995", "H 1.846 -2.275 -0.394", "H 0.314 0.907 1.711", "H 3.321 -0.459 2.374", "H 1.652 -2.161 2.434", "H 1.435 -0.221 3.850", "H -1.332 0.106 -0.959", "H 0.130 -1.218 -3.538", "H -0.345 -3.026 -2.036", "H -2.138 -1.613 -2.825", "H 2.215 1.896 -0.791", "H 1.310 1.485 -2.129", "H -3.602 0.747 2.438", "H -1.996 1.286 2.111", "H -2.500 -0.329 1.744", "H -3.080 0.970 0.847", "H 0.032 2.642 -0.484", "H -0.727 2.863 0.867", "H -3.408 2.088 -1.482", "H -2.070 2.275 -0.684", "H -2.421 -2.592 0.904", "H -1.319 -1.598 0.456"], "saddle 1": ["Si -0.748 2.845 0.308", "N -1.181 1.183 0.448", "Si -0.403 -0.357 0.112", "N -1.606 -1.154 -0.809", "Si -3.035 -0.448 -1.478", "N 0.056 -0.829 1.693", "Si -0.009 0.177 3.097", "N 0.966 0.245 -0.945", "F 0.730 -2.256 -0.363", "N 0.062 1.996 -2.998", "O 3.109 -2.000 0.714", "O 3.281 0.748 0.739", "O -0.476 -4.360 0.652", "H -1.082 3.566 1.565", "H -1.459 3.548 -0.795", "H 0.709 2.957 0.060", "H -2.076 1.064 0.929", "H -1.409 -2.116 -1.078", "H -3.963 0.062 -0.435", "H -3.731 -1.517 -2.239", "H -2.757 0.679 -2.405", "H 0.495 -1.739 1.809", "H 0.581 -0.606 4.214", "H 0.775 1.432 2.949", "H -1.390 0.563 3.484", "H 1.745 0.652 -0.391", "H 1.367 -0.558 -1.438", "H -0.959 2.002 -3.042", "H 0.391 1.635 -3.897", "H 0.653 0.944 -1.683", "H 0.360 2.973 -2.951", "H 2.227 -2.153 0.280", "H 3.759 -2.421 0.132", "H 3.031 1.055 1.623", "H 3.287 -0.240 0.800", "H -0.026 -3.562 0.270", "H -1.276 -4.009 1.069"], "intermediate 1": ["Si -2.242 0.416 3.262", "N -1.900 -0.305 1.737", "Si -0.384 -0.235 0.879", "N 0.820 -1.479 1.125", "Si 1.925 -1.565 2.445", "N -0.041 1.092 -0.193", "Si 0.784 2.547 0.202", "N -1.168 -1.254 -0.620", "F 0.312 0.671 2.211", "N 2.799 -0.509 -1.352", "O 0.709 -1.121 -2.937", "O -3.080 0.683 -1.927", "O -0.876 0.998 -3.550", "H -3.669 0.122 3.573", "H -1.428 -0.124 4.383", "H -2.083 1.895 3.279", "H -2.685 -0.790 1.306", "H 0.776 -2.319 0.551", "H 2.662 -2.852 2.310", "H 1.278 -1.565 3.784", "H 2.935 -0.475 2.441", "H -1.970 -0.747 -1.026", "H 0.084 3.392 1.206", "H 0.885 3.344 -1.053", "H 2.170 2.338 0.702", "H -0.350 1.806 -3.456", "H -0.504 -1.397 -1.397", "H 3.127 0.457 -1.412", "H 3.627 -1.107 -1.368", "H 0.985 -1.707 -3.657", "H 2.353 -0.625 -0.437", "H 1.551 -0.900 -2.411", "H -1.505 -2.178 -0.334", "H -3.041 1.356 -1.231", "H -2.297 0.872 -2.500", "H -0.248 0.252 -3.366", "H -0.311 1.013 -1.171"], "saddle 2": ["Si -3.882 0.410 0.713", "N -2.540 -0.374 1.469", "Si -0.888 -0.061 1.165", "N -0.670 1.024 -0.134", "Si -0.174 2.678 -0.042", "N 0.185 -1.360 1.516", "Si 1.229 -1.477 2.904", "N -1.316 -1.750 -0.974", "F -0.382 0.949 2.389", "N 3.723 1.124 0.153", "O -0.993 0.583 -3.174", "O 2.299 -1.095 -0.607", "O 1.386 -0.780 -3.122", "H -3.799 1.886 0.851", "H -3.985 0.113 -0.741", "H -5.121 -0.070 1.376", "H -2.761 -1.158 2.083", "H -0.852 0.693 -1.084", "H 1.180 2.846 0.547", "H -1.105 3.509 0.766", "H -0.152 3.209 -1.428", "H -1.611 -2.672 -0.645", "H 0.503 -1.393 4.198", "H 2.253 -0.405 2.884", "H 1.904 -2.796 2.829", "H 1.320 -1.671 -3.496", "H -2.094 -1.379 -1.522", "H 3.156 1.703 0.777", "H 3.989 1.720 -0.634", "H -0.770 1.482 -3.456", "H 4.584 0.901 0.657", "H -0.132 0.097 -3.181", "H -0.545 -1.900 -1.627", "H 1.565 -1.148 0.038", "H 2.824 -0.280 -0.331", "H 1.710 -0.911 -2.189", "H -0.040 -2.248 1.072"], "the products' complex": ["Si -1.969 3.714 1.454", "N -0.455 2.905 1.381", "Si -0.093 1.409 0.549", "N 0.147 1.400 -1.185", "Si -1.055 1.335 -2.408", "N -0.242 -0.145 1.375", "Si -1.714 -0.768 2.034", "N 0.486 -4.561 0.138", "F -1.862 1.284 0.209", "N 0.012 -1.983 -0.966", "O 2.367 -1.176 -2.415", "O 1.643 1.463 0.925", "O 3.199 -0.536 0.086", "H -1.745 4.994 2.187", "H -3.034 2.984 2.193", "H -2.533 4.074 0.125", "H 0.319 3.364 1.857", "H 1.111 1.400 -1.509", "H -0.348 1.363 -3.721", "H -2.006 2.478 -2.403", "H -1.875 0.090 -2.397", "H 0.595 -0.436 1.879", "H -2.515 0.210 2.814", "H -2.597 -1.356 0.994", "H -1.341 -1.872 2.964", "H 1.063 -4.488 0.980", "H 0.977 -5.196 -0.497", "H 2.073 2.275 0.624", "H 0.180 -2.961 -0.581", "H 2.750 -0.878 -1.548", "H 0.801 -1.702 -1.583", "H 2.207 -0.360 -2.912", "H 2.631 0.222 0.412", "H -0.861 -1.964 -1.500", "H -0.056 -1.306 -0.174", "H 4.114 -0.239 0.203", "H -0.376 -5.037 0.417"], "saddle 3": ["Si 1.076 0.164 -3.404", "N 1.323 -0.140 -1.728", "Si 0.260 0.317 -0.446", "N -0.463 -0.980 0.477", "Si -2.160 -1.102 0.807", "N -1.161 0.805 -1.385", "Si -2.057 2.267 -1.485", "N 0.563 1.807 0.424", "F 2.034 -0.304 0.803", "N -0.469 1.571 3.030", "O 0.192 -3.343 -1.081", "O 2.715 -2.807 0.224", "O 1.553 -0.357 3.357", "H 2.286 -0.320 -4.123", "H -0.100 -0.554 -3.967", "H 0.898 1.604 -3.734", "H 2.217 -0.546 -1.463", "H 0.136 -1.390 1.192", "H -2.756 0.141 1.366", "H -2.942 -1.476 -0.396", "H -2.326 -2.176 1.822", "H -1.565 0.056 -1.949", "H -1.145 3.441 -1.531", "H -2.978 2.498 -0.336", "H -2.880 2.248 -2.722", "H 0.351 2.666 -0.085", "H 1.519 1.878 0.771", "H -0.218 1.769 2.012", "H -0.317 2.407 3.604", "H -1.448 1.281 3.115", "H 0.171 0.804 3.341", "H 0.279 -3.107 -2.017", "H -0.092 -2.506 -0.641", "H 2.497 -1.870 0.456", "H 1.924 -3.108 -0.266", "H 1.315 -1.270 3.576", "H 1.770 -0.368 2.382"], "intermediate 2": ["Si -3.394 0.502 2.479", "N -2.808 0.046 0.929", "Si -1.135 -0.040 0.408", "N -0.355 1.393 -0.291", "Si -0.210 2.917 0.513", "N -0.110 -1.365 0.920", "Si 0.789 -1.478 2.377", "N -1.465 -0.787 -1.247", "F -0.737 0.724 2.028", "N 2.450 0.509 -0.450", "O 2.247 0.821 -3.293", "O 2.619 -2.269 -1.083", "O 0.664 -1.322 -2.708", "H -2.866 -0.316 3.605", "H -3.179 1.928 2.840", "H -4.872 0.290 2.462", "H -3.507 -0.301 0.276", "H -0.412 1.463 -1.307", "H 0.906 2.948 1.493", "H -1.440 3.385 1.201", "H 0.112 3.928 -0.536", "H -1.952 -1.683 -1.169", "H 1.809 -0.408 2.556", "H 1.540 -2.767 2.324", "H -0.031 -1.514 3.617", "H 1.869 -2.058 -1.698", "H -2.077 -0.201 -1.820", "H 2.644 0.839 -1.414", "H 3.080 0.949 0.226", "H 1.702 1.577 -3.559", "H 1.453 0.757 -0.245", "H 1.609 0.071 -3.173", "H -0.189 -1.103 -2.134", "H 2.271 -2.936 -0.474", "H 2.569 -0.525 -0.448", "H 0.356 -1.862 -3.449", "H 0.050 -2.108 0.244"], "saddle 4": ["Si -3.493 0.542 2.376", "N -2.829 0.023 0.877", "Si -1.137 -0.018 0.429", "N -0.387 1.396 -0.328", "Si -0.278 2.958 0.409", "N -0.090 -1.304 0.985", "Si 0.784 -1.358 2.462", "N -1.422 -0.850 -1.226", "F -0.807 0.801 2.007", "N 2.448 0.567 -0.446", "O 2.082 0.809 -3.266", "O 2.630 -2.216 -0.996", "O 0.657 -1.359 -2.573", "H -2.987 -0.202 3.561", "H -3.322 1.990 2.666", "H -4.963 0.291 2.310", "H -3.495 -0.366 0.213", "H -0.431 1.426 -1.347", "H 0.818 3.043 1.408", "H -1.528 3.430 1.057", "H 0.046 3.927 -0.676", "H -1.897 -1.749 -1.111", "H 1.770 -0.254 2.629", "H 1.566 -2.629 2.459", "H -0.063 -1.377 3.683", "H 1.859 -2.012 -1.600", "H -2.041 -0.297 -1.825", "H 2.619 0.856 -1.428", "H 3.080 1.051 0.199", "H 2.772 0.539 -3.889", "H 1.451 0.805 -0.236", "H 1.538 -0.013 -3.103", "H -0.303 -1.118 -1.959", "H 2.296 -2.866 -0.361", "H 2.585 -0.464 -0.400", "H 0.379 -1.934 -3.301", "H 0.092 -2.069 0.340"]}, "run_times": ["search by a learned potential (OrbMol-v2) plus a model of solvation (37 atoms): 891 s on 32 vCPUs (Intel Xeon).", "convergence of saddles, with the descents to their ends, by B3LYP-D4 in C-PCM water, in PySCF, 4 runs (37 atoms): 845 to 1,256 s each on 16 vCPUs (AMD EPYC).", "relaxation of the lowest candidates by B3LYP-D4 in C-PCM water, in PySCF, 4 runs (37 atoms): 607 to 804 s each on 16 vCPUs (AMD EPYC, Intel Xeon).", "vibrations by B3LYP-D4 in C-PCM water, in PySCF, 8 runs (37 atoms): 1,354 to 1,657 s each on 32 vCPUs (AMD EPYC, Intel Xeon).", "search by a learned potential (OrbMol-v2) plus a model of solvation, 3 runs (15 to 22 atoms): 217 to 445 s each on 16 vCPUs (AMD EPYC, Intel Xeon).", "relaxation of the lowest candidates by B3LYP-D4 in C-PCM water, in PySCF, 2 runs (20 to 22 atoms): 279 to 413 s each on 8 vCPUs (AMD EPYC).", "vibrations by B3LYP-D4 in C-PCM water, in PySCF, 2 runs (20 to 22 atoms): 279 to 444 s each on 16 vCPUs (AMD EPYC).", "relaxation of the lowest candidates by B3LYP-D4 in C-PCM water, in PySCF, 3 runs (2 to 15 atoms): 12 to 152 s each on 4 vCPUs (AMD EPYC, Intel Xeon).", "vibrations by B3LYP-D4 in C-PCM water, in PySCF, 3 runs (2 to 15 atoms): 7 to 250 s each on 4 vCPUs (AMD EPYC).", "search by a learned potential (OrbMol-v2) plus a model of solvation, 2 runs (2 to 4 atoms): 11 to 14 s each on 4 vCPUs (AMD EPYC).", "def2-TZVPD single points in PySCF, in four functionals in SMD water, and in ωB97M-V also in C-PCM and a vacuum, 8 runs (37 atoms): 881 to 1,161 s each on 8 vCPUs (AMD EPYC, Intel Xeon).", "def2-TZVPD single points in PySCF, in four functionals in SMD water, and in ωB97M-V also in C-PCM and a vacuum, 5 runs (2 to 22 atoms): 11 to 417 s each on 4 vCPUs (AMD EPYC)."]}